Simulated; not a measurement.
{"formula": "ScMg4", "space_group": "I4/m", "property": "orbital make-up of the electronic states", "method": {"name": "r²SCAN, with Löwdin's projections of the states", "program": "our DFT code", "known_error": "In our tests on 61 crystals, our DFT code and VASP agreed within 0.05 eV on a centre and 1 point on a share nine times in ten, but another choice of orbitals often changes a share by 10 to 60% of itself, and typically moves a centre by 0.1 eV, or by 0.3 for an early metal's d and 0.7 for a metal's p."}, "notes": ["Our DFT code projects the states on free atoms' orbitals, made orthogonal by Löwdin's method, and our own script averages over energy, so counts and shares are approximate.", "A shell's centre is the mean energy of the middle 80% of its filled states, over all its element's atoms, and its marks are the means around their 10% and 90% points. Its count includes its share of the bonds, so a formally empty shell has one too.", "Energies are from the Fermi level, and states are counted down to −17 eV. A shell may have gaps between its marks, so its centre is a mean and needn't be a level. Weight in a distant band can pull a mark far out, and the centre too.", "Densities of states are of both spins, and are converged to about 5%, except beside narrow peaks and in dips. Those at the Fermi level are averaged over about 0.1 eV, so beside a steep edge they take in its tail.", "The d shell of Sc is wide enough to take in part of the neighbours' states, so its weight in the filled states and at the Fermi level can be too high."], "caution": "Some of these results are doubtful; see the notes after them.", "structure": {"cell": {"a": 6.951, "c": 4.761}, "sites": [["Sc", "2a", 0, 0, 0], ["Mg", "8h", 0.2011, 0.4125, 0]], "relaxed_in": "r²SCAN", "starting_structure": "a calculated one from the Alexandria database"}, "values": {"filled_shells": {"Sc 3d": {"electrons_per_atom": 2.2, "centre_eV": -1.05, "lower_mark_eV": -2.9, "upper_mark_eV": -0.1}}, "states_at_the_fermi_level_per_eV_per_atom": 0.65, "mean_states_per_eV_per_atom_in_ranges_from_the_fermi_level": {"−1.5 to 0 eV": 0.54, "−0.3 to 0 eV": 0.62, "0 to 0.3 eV": 0.76, "0 to 1.5 eV": 0.79}, "shares_at_the_fermi_level_percent": {"Sc 3d": 51, "the rest": 49}, "states_at_the_fermi_level_per_eV_per_atom_of_its_element": {"Sc 3d": 1.65}}, "ground_state": {"method": "r²SCAN", "program": "our DFT code", "energy_above_hull_meV_per_atom": 58, "magnetic_order": "ferromagnetic", "kind_of_order_is_decided_in_this_method": false}, "notes_on_the_results": {"notes": ["Within 1.5 eV of the Fermi level the density of states, per eV and atom and averaged over about 0.1 eV, is highest (0.98) at the upper end of that range. Within 1.5 eV of the Fermi level it is lowest (0.41) at −1.25 eV.", "The rest of the states lies in shells that aren't named, such as most elements' outer s, or in no orbital, as between the atoms. At the Fermi level it is so large that the named shells are a poor description. Most metals' empty p shells aren't projected on, so their neighbours' counts and shares take in part of that weight.", "The remaining notes are on the crystal's structure and ground state.", "Another structure of this formula, one from Alexandria in space group I4/mmm, lies 52 meV per atom below the crystal.", "The magnetic order is undecided, since the lowest states are too close to rank with confidence. DFT often gives a metal weak moments that the real one lacks, so this one's may not be real."]}, "run_times": {"this_property": ["Our DFT code, r²SCAN single point with density of states, 2 runs (5 atoms, 17×17×17 k-mesh for the density of states, spin-polarised): 43 s (9×9×9 k-mesh) and 77 s (14×14×14 k-mesh) on 16 vCPUs (Intel Xeon)."]}}